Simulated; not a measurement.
{"formula": "Cr0.25Mn0.75Au4", "space_group": "I4/m", "property": "random alloy", "of": {"alloy": "Cr1-xMnxAu4", "x": 0.75}, "method": {"name": "r²SCAN on a special quasirandom cell of 80 atoms, at 0 K and without the entropy of mixing", "program": "The DFT code, and icet 4.0 for the arrangement", "known_error": "We have no test on such alloys, and in our tests on eight alloys of two metals, the mixing energy missed the measured or fitted one by 17 meV per atom on average, and by 48 in Cu–Au."}, "notes": ["In our tests two codes' mixing energies differed by up to 1.3 meV per atom, which here would be 0.03 eV in the interaction parameter.", "In our tests on metals, r²SCAN made strong magnets' moments 14% too large on average, and gave moments to many that have no magnetic order, which can also shift a mixing energy.", "The cell holds only 4 Cr atoms, so it is a rough stand-in for a random alloy.", "The distances are means over each shared site's 12 nearest atoms.", "The formation energy is relative to antiferromagnetic bcc Cr, antiferromagnetic δ-Mn (lower in r²SCAN than its usual form) and fcc Au.", "Our list of phases has no other structure of this formula, so none was compared.", "r²SCAN puts the magnetic metals Cr, Fe and Co too low in energy beside many of their compounds, so one that has been made can seem unstable, most of all where that element is among its competing phases. In our tests, the formation energies of CoSb, Co₂P, Zr₂Co, HfCo₂, FeGe, FeSi and Cr₃Si lay about 0.1 to 0.2 eV per atom above measured ones, but those of Pt's alloys with Cr or Fe (CrPt₃, FePt, FePt₃ and Fe₃Pt) lay about as far below."], "structure": {"cell": {"a": 6.498, "c": 4.036}, "sites": [[{"Cr": 0.25, "Mn": 0.75}, "2a", 0, 0, 0], ["Au", "8h", 0.204, 0.398, 0]], "relaxed_in": "r²SCAN", "starting_structure": "one between the relaxed CrAu4 and MnAu4, both begun in the structure of CrAu4, which is a calculated one from the Materials Project"}, "values": {"mixing_energy_meV_per_atom": 3.2, "interaction_parameter_eV_per_shared_site": 0.085, "formation_energy_eV_per_atom": -0.166, "net_spin_moment_μB_per_atom": 0.85, "mean_sizes_of_spin_moments_in_atomic_spheres_μB": {"Cr": 3.75, "Mn": 4.29}, "density_g_per_cm3": 16.41, "volume_Å3_per_atom": 17.04, "volume_above_vegards_law_percent": 0.0, "mean_nearest_neighbour_distances_Å": {"Cr–Au": 2.88, "Mn–Au": 2.88}}, "ground_state": {"method": "r²SCAN", "program": "dft", "energy_above_hull_meV_per_atom": 3}, "notes_on_the_results": {"notes": ["The mixing energy takes the end members on the cell's own k-points, and would be 3.1 meV per atom with them on their usual meshes. In our tests on small cells of metals, the k-points left errors of up to 4 meV per atom in the mixing energy.", "The cell's spins were started in the ferromagnetic order that was found for MnAu4. Another cell, which was started in CrAu4's order, gave a mixing energy of 11.3 meV per atom, at x = 0.75. No other start was tried, so a lower state may exist, and a real alloy's spins may be disordered. The mixing energy is taken from each end member's own lowest state, which for CrAu4 is antiferromagnetic.", "The structure is the supercell's average, in CrAu4's symmetry, and the atoms lie up to 0.01 Å from its sites. A learned potential took the relaxation's first steps, and DFT finished it."]}, "run_times": {"this_property": ["r²SCAN single point, 17 runs (spin-polarised): from 8 s (5 atoms, 96 k-points) to 88 s (20 atoms, 5×5×5 k-mesh, light settings) on 4 vCPUs, summing to 7.2 min.", "r²SCAN single point (10 atoms, 324 k-points, spin-polarised, light settings): 3 s on one H100 GPU.", "r²SCAN single point, 14 runs (spin-polarised): from 7 s (10 atoms, 324 k-points, light settings) to 18 min (80 atoms, 80 k-points) on 16 vCPUs (AMD EPYC), summing to 40 min.", "r²SCAN relaxation, 2 runs (spin-polarised): 27 s (5 atoms, 500 k-points, 5 steps) and 44 s (10 atoms, 216 k-points, 4 steps) on 4 vCPUs (Intel Xeon).", "r²SCAN relaxation (10 atoms, 504 k-points, spin-polarised, 4 steps): 4 s on one H100 GPU.", "r²SCAN relaxation, 5 runs (spin-polarised): from 10 s (5 atoms, 500 k-points, 4 steps) to 13 min (80 atoms, 45 k-points, 4 steps) on 16 vCPUs (AMD EPYC), summing to 22 min.", "r²SCAN single point with band energies, 2 runs (spin-polarised): 17 s (5 atoms, 1,280 k-points, bands at 366 k-points) and 19 s (10 atoms, 504 k-points, bands at 176 k-points) on 16 vCPUs (AMD EPYC).", "r²SCAN single point with density of states (10 atoms, 128 k-points, 1,024-point k-mesh for the density of states, spin-polarised): 16 s on 16 vCPUs (AMD EPYC).", "r²SCAN+SOC single point with density of states (10 atoms, 128 k-points, 1,024-point k-mesh for the density of states): 1.8 min on 16 vCPUs (AMD EPYC).", "The learned potential PET-OMat, first guess at the structure, which DFT may not use (5 atoms): 10 s on 4 vCPUs (AMD EPYC).", "The learned potential PET-OMat, relaxations of the shaken end members, with the choice of their supercell, 2 runs (80 atoms): 28 to 32 s each on 4 vCPUs (AMD EPYC).", "icet and the learned potential PET-OMat, search for a special quasirandom structure, and its relaxation to start DFT from, 2 runs (80 atoms): 23 to 25 s each on 4 vCPUs (AMD EPYC).", "Together these used 18 vCPU-hours and 7 s of an H100.", "Of these, the runs added for a random alloy's supercell (methods run: r²SCAN, a learned potential) used 17 vCPU-hours and 7 s of an H100.", "A calculation may also rest on runs that weren't added for it.", "Its runs, timed or not, include those on its pure end members."]}}